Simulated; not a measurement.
{"formula": "Hf6Pt7Al16", "space_group": "Fm-3m", "property": "electric field gradients and quadrupole couplings", "method": {"name": "r²SCAN", "program": "dft", "known_error": "These runs use's own PAW data, which differ from the ground state's."}, "notes": ["The gradients are for atoms at rest. Vzz is the tensor's principal value of largest size. A coupling is the size of eQVzz/h, for the isotope's tabulated quadrupole moment Q (Stone, IAEA, INDC(NDS)-0833, 2021). A site's number counts its element's sites in the structure's order.", "Spin–orbit coupling is left out, which can move the gradients at and beside Hf and Pt. In our tests it moved some heavy elements' by next to nothing, and Bi's in Bi₂Se₃ by over half."], "caution": "Some of these results are doubtful; see the notes after them.", "structure": {"cell": {"a": 12.305}, "sites": [["Hf", "24e", 0.3182, 0, 0], ["Pt", "4a", 0, 0, 0], ["Pt", "24d", 0, 0.25, 0.25], ["Al", "32f", 0.1201, 0.1201, 0.1201], ["Al", "32f", 0.3348, 0.3348, 0.3348]], "relaxed_in": "r²SCAN", "starting_structure": "a calculated one from the Materials Project"}, "values": {"sites": {"Hf": {"Vzz_1e21_V_per_m2": 9.97, "asymmetry": 0.0, "isotope": "177Hf", "quadrupole_coupling_size_MHz": 812, "highest_NQR_line_MHz": 174}, "Pt1": {"Vzz_1e21_V_per_m2": 0.0}, "Pt2": {"Vzz_1e21_V_per_m2": 13.0, "asymmetry": 0.98}, "Al1": {"Vzz_1e21_V_per_m2": -0.57, "asymmetry": 0.0, "isotope": "27Al", "quadrupole_coupling_size_MHz": 2.02, "highest_NQR_line_MHz": 0.607}, "Al2": {"Vzz_1e21_V_per_m2": 1.02, "asymmetry": 0.0, "isotope": "27Al", "quadrupole_coupling_size_MHz": 3.61, "highest_NQR_line_MHz": 1.08}}}, "ground_state": {"method": "r²SCAN", "program": "dft", "energy_above_hull_meV_per_atom": 0, "magnetic_order": "none"}, "notes_on_the_results": {"notes": ["By Löwdin's projections in the DFT code, Pt2's d orbitals hold 8.96 electrons, and dxy + dx²−y² − (dxz + dyz)/2 − dz² is 0.00, with z along the axis of Vzz. These counts move charge from anions to cations, so they compare only between sites with like neighbours, and to about 0.03 electron. A positive imbalance makes Vzz more positive, but uneven p orbitals, which aren't counted, often outweigh it.", "The gradient at Pt2 is what is left of large parts that cancel.", "At Hf, Al1 and Al2, a coarser mesh of k-points may change the gradient by up to a quarter, or by 0.04 × 10²¹ V/m² where it is small.", "We haven't compared a gradient at Pt2 with measurement, so the known error doesn't cover it.", "Where the asymmetry is near 1, Vzz's sign and axis say little."]}, "run_times": {"this_property": ["r²SCAN single point with electric field gradients (29 atoms, 6×6×6 k-mesh): 44 s on 4 vCPUs (Intel Xeon).", "r²SCAN single point with electric field gradients on a coarser k-mesh as a check (29 atoms, 5×5×5 k-mesh): 57 s on 4 vCPUs (Intel Xeon).", "r²SCAN single point (29 atoms, 6×6×6 k-mesh): 22 s on 16 vCPUs (AMD EPYC).", "Together these used 13 vCPU-minutes."]}}